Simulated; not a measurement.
{"formula": "CrPtB", "space_group": "Cmcm", "property": "electric field gradients and quadrupole couplings", "method": {"name": "r²SCAN", "program": "dft", "known_error": "These runs use the DFT code's usual PAW data, as the ground state did."}, "notes": ["The gradients are for atoms at rest. Vzz is the tensor's principal value of largest size. A coupling is the size of eQVzz/h, for the isotope's tabulated quadrupole moment Q (Stone, IAEA, INDC(NDS)-0833, 2021).", "Spin–orbit coupling is left out, which can move the gradients at and beside Pt. In our tests it moved some heavy elements' by next to nothing, and Bi's in Bi₂Se₃ by over half.", "We haven't compared a gradient at Pt with measurement, so the known error doesn't cover it.", "The gradients are those of the magnetic state, whose order, uneven filling of the orbitals or slight distortion can give a site a gradient or an asymmetry that the structure's symmetry forbids. Where it makes a site's atoms differ, the largest is given. An NQR line leaves out the hyperfine field of that order, which would split it.", "The remaining notes are on the crystal's structure and ground state.", "r²SCAN puts the magnetic metals Cr, Fe and Co too low in energy beside many of their compounds, so one that has been made can seem unstable, most of all where that element is among its competing phases.", "r²SCAN can give a metal moments that are too large, or that the real one lacks, and can choose the wrong order."], "caution": "Some of these results are doubtful; see the notes after them.", "values": {"sites": {"Cr": {"Vzz_1e21_V_per_m2": 0.55, "asymmetry": 0.28, "isotope": "53Cr", "quadrupole_coupling_size_MHz": 1.99, "highest_NQR_line_MHz": 1.01}, "Pt": {"Vzz_1e21_V_per_m2": -4.04, "asymmetry": 0.53, "Vzz_axis": "along b (towards a neighbouring B)"}, "B": {"Vzz_1e21_V_per_m2": 0.45, "asymmetry": 0.49, "isotope": "11B", "quadrupole_coupling_size_MHz": 0.437, "highest_NQR_line_MHz": 0.227}}}, "structure": {"cell": {"a": 3.346, "b": 13.866, "c": 2.923}, "sites": [["Cr", "4c", 0, 0.0778, 0.25], ["Pt", "4c", 0, 0.3115, 0.25], ["B", "4c", 0, 0.4662, 0.25]], "relaxed_in": "r²SCAN", "starting_structure": "a calculated one from the Alexandria database"}, "ground_state": {"method": "r²SCAN", "program": "dft", "energy_above_hull_meV_per_atom": 44, "magnetic_order": "antiferromagnetic"}, "notes_on_the_results": {"notes": ["By Löwdin's projections in the DFT code, Pt's d orbitals hold 8.93 electrons, and dxy + dx²−y² − (dxz + dyz)/2 − dz² is +0.16, with z along the axis of Vzz. These counts move charge from anions to cations, so they compare only between sites with like neighbours, and to about 0.03 electron. A positive imbalance makes Vzz more positive, but uneven p orbitals, which aren't counted, often outweigh it.", "The gradient at Pt is what is left of large parts that cancel.", "At Cr and B, a coarser mesh of k-points may change the gradient by up to a quarter, or by 0.04 × 10²¹ V/m² where it is small."]}, "run_times": {"this_property": ["r²SCAN single point with electric field gradients (6 atoms, 5,760 k-points, spin-polarised): 70 s on 16 vCPUs (Intel Xeon).", "r²SCAN single point with electric field gradients on a coarser k-mesh as a check (6 atoms, 2,880 k-points, spin-polarised): 2.7 min on 4 vCPUs (Intel Xeon).", "r²SCAN single point (6 atoms, 1,404 k-points, spin-polarised): 1.9 min on 4 vCPUs (AMD EPYC).", "Together these used 37 vCPU-minutes."]}}